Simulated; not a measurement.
{"material": "amorphous Zr₀.₉Si₀.₁O₁.₂₂N₀.₅₂ on monolayer MoS₂", "family": "amorphous insulators on monolayer channels", "design": {"channel": "MoS2", "host": "Zr", "guest": "Si", "share": 0.1, "nitrogen": 0.3}, "what": "one periodic stack of amorphous Zr₀.₉Si₀.₁O₁.₂₂N₀.₅₂ and monolayer MoS₂, with two interfaces", "formula": "Mo12Zr36H8N22O51S24Si4", "method": "A stack is periodic, with one perfect trigonal prismatic sheet of 12 formula units between the two faces of a film of the insulator. The film was melted and quenched alone by the learned potential PET-MAD, with every mass set to 25 u, and four hydrogens on each face, which extra anions balance (two H₂O in an oxide). Restraints kept it within 21 Å, the anions apart, and each hydrogen on an anion near its face. That potential, with D3's dispersion, laid the sheet on the film and set the stack's height. Then r²SCAN+rVV10 relaxed its atoms for up to about eight steps at Γ, and r²SCAN at one other k-point lined up the sheet and the film's middle by the potentials at their atoms. The insulator's edges are medians over 6 cells of the glass alone, which PET-MAD quenched and r²SCAN relaxed. They are from PBE0 with 1/ε∞ of exact exchange, in one snapshot of PET-MAD's zero-point and 300 K vibrations. The sheet is cut from the 2H crystal, as r²SCAN+rVV10 relaxes that. Its edges are the free sheet's in HSE06, each moved as spin–orbit coupling moves r²SCAN's. The code is our DFT code, but for the crystal, the spin–orbit shifts and the glass's ε∞, which are VASP's.", "check_against_measurements": {"summary": "This method failed its check, against 20 barriers for holes by photoemission on MoS₂ and WS₂ of one or more layers. A change of insulator was 1.31 eV off (root mean square), where 0.5 was allowed and predicting no change gives 1.28. The values were 1.0 eV off, and the worst, one each of TiO₂ and ZnO, 2.5 eV. Three changes of channel on silica were 0.95 eV off, against 0.57. Six conduction edges by internal photoemission were from 0.4 eV too low to 1.4 eV too high. These figures are from before hydrogen was tethered to the anions in the melt. The channel's gap, which the barrier for electrons subtracts, is unchecked, as are the density, the permittivity and the bonds.", "properties": {}}, "caveats": ["The barriers rest on the dipoles of the film's faces, which the potential and the assumed amount of hydrogen set, and the standard errors leave that out. The potential feels no long-range field, and nothing keeps a film unpolarised. So a stack's barriers are for the film's middle, between faces whose own can differ by 2 eV. An insulator that is grown on a sheet may meet it quite differently, and its screening of the sheet's gap isn't included.", "A stack has a gap if r²SCAN gives it over 0.3 eV at its one k-point. The others are averaged in, and the mean is unsound if they are the majority.", "By our own rule, a cell is partly crystallised if its cations' strongest Bragg peak is over half a perfect crystal's. Glassy ones have 0.15 to 0.4 of it, and some lie between.", "The hybrid's gaps of these glasses can miss those of real films by about 2 eV either way. Silica's is 9.9 eV against a measured 8.9 (Afanas'ev and Stesmans, 2000).", "The quick quench leaves defects in some films, such as molecules of water, or silicon with under four anions."], "against_photoemission": "This very pair wasn't compared. In the check's ZrO₂ on monolayer MoS₂, the barrier for holes is 1.51 eV below one group's measured value. In the check's ZrO₂ on multilayer MoS₂, the barrier for holes is 0.23 eV above one group's measured value. Those two groups' measurements conflict by about 1.7 eV, once the calculated change with thickness is allowed for. Nitrogen moves the valence edge, and this design may miss by another amount.", "this_stack": {"electron_barrier_ev": 2.551, "hole_barrier_ev": -0.579, "r2scan_gap_at_one_k_point_ev": 0.465}, "mean_of_all_stacks": {"electron_barrier_ev": 1.735, "hole_barrier_ev": 0.237, "percent_with_a_gap": 100.0}, "partly_crystallised": false, "strongest_bragg_peak_of_the_cations": 0.319, "closest_pair_across_without_hydrogen": {"atoms": "S–N", "angstrom": 3.2}, "hydrogens_on_no_anion": 0, "oxygens_with_two_or_more_hydrogens": 1, "silicons_with_under_four_anions": 0, "quench_ps": 14.4, "structure_from_learned_potential": {"lattice_angstrom": [[11.0, 0.0, 0.0], [-5.5, 9.526, 0.0], [0.0, 0.0, 24.532]], "sites_fractional": [["Mo", 0.1641, 0.6588, 0.0562], ["S", 0.8312, 0.3265, 0.993], ["S", 0.8314, 0.3268, 0.1199], ["Mo", 0.3315, 0.9924, 0.0558], ["S", 0.9973, 0.6584, 0.9929], ["S", 0.9978, 0.6588, 0.1197], ["Mo", 0.1645, 0.1598, 0.0558], ["S", 0.8301, 0.8254, 0.9937], ["S", 0.8309, 0.8255, 0.1199], ["Mo", 0.33, 0.4922, 0.0561], ["S", 0.9972, 0.1594, 0.993], ["S", 0.9988, 0.1604, 0.1195], ["Mo", 0.4968, 0.8251, 0.0566], ["S", 0.1639, 0.4923, 0.9927], ["S", 0.1643, 0.4929, 0.1194], ["Mo", 0.497, 0.3255, 0.0559], ["S", 0.1644, 0.9924, 0.9927], ["S", 0.1645, 0.9927, 0.1188], ["Mo", 0.6631, 0.6578, 0.0567], ["S", 0.3307, 0.3262, 0.9925], ["S", 0.3306, 0.3268, 0.1188], ["Mo", 0.8319, 0.9933, 0.0568], ["S", 0.4968, 0.658, 0.9932], ["S", 0.4966, 0.6584, 0.1199], ["Mo", 0.665, 0.161, 0.0564], ["S", 0.3313, 0.8254, 0.9928], ["S", 0.3303, 0.8261, 0.1194], ["Mo", 0.8309, 0.4921, 0.0564], ["S", 0.4982, 0.1595, 0.9927], ["S", 0.498, 0.1592, 0.1188], ["Mo", 0.9977, 0.8249, 0.0564], ["S", 0.6643, 0.4924, 0.993], ["S", 0.6636, 0.4915, 0.1196], ["Mo", 0.9975, 0.3263, 0.0563], ["S", 0.6648, 0.9939, 0.9943], ["S", 0.6644, 0.9934, 0.1199], ["O", 0.9833, 0.548, 0.6852], ["Zr", 0.8141, 0.4537, 0.6331], ["Zr", 0.9591, 0.0001, 0.5027], ["Zr", 0.0183, 0.3735, 0.5352], ["Zr", 0.0012, 0.5325, 0.7644], ["Zr", 0.4383, 0.9024, 0.3737], ["O", 0.7738, 0.4129, 0.331], ["O", 0.3225, 0.7641, 0.6911], ["O", 0.2712, 0.8596, 0.3058], ["Zr", 0.1258, 0.8468, 0.4294], ["N", 0.3426, 0.4468, 0.4148], ["N", 0.8068, 0.8558, 0.7829], ["O", 0.6493, 0.8396, 0.8845], ["Zr", 0.0557, 0.2755, 0.7595], ["Zr", 0.0227, 0.6862, 0.5426], ["N", 0.8467, 0.2599, 0.6017], ["O", 0.9296, 0.1771, 0.4991], ["O", 0.4303, 0.7061, 0.3687], ["N", 0.345, 0.1815, 0.232], ["Zr", 0.7171, 0.0714, 0.4573], ["Zr", 0.3782, 0.5486, 0.7421], ["N", 0.1959, 0.8356, 0.5036], ["Si", 0.4146, 0.4304, 0.3541], ["O", 0.0215, 0.5361, 0.4862], ["N", 0.7661, 0.2308, 0.4017], ["O", 0.7408, 0.5925, 0.6616], ["O", 0.9244, 0.8016, 0.5183], ["Zr", 0.4903, 0.1336, 0.6494], ["O", 0.7741, 0.9189, 0.462], ["O", 0.5785, 0.5623, 0.3523], ["Si", 0.0647, 0.9181, 0.6619], ["Zr", 0.2626, 0.5823, 0.4297], ["O", 0.1098, 0.0766, 0.6392], ["O", 0.3823, 0.9985, 0.5942], ["O", 0.801, 0.8096, 0.3637], ["O", 0.5614, 0.5858, 0.7866], ["N", 0.8952, 0.3104, 0.7837], ["Zr", 0.9327, 0.1397, 0.6261], ["Zr", 0.5088, 0.8075, 0.6468], ["O", 0.8693, 0.9648, 0.581], ["O", 0.2695, 0.0208, 0.814], ["O", 0.5076, 0.0283, 0.4469], ["O", 0.3105, 0.4157, 0.3038], ["Zr", 0.2788, 0.1452, 0.739], ["O", 0.1038, 0.0174, 0.3109], ["O", 0.0182, 0.7974, 0.616], ["O", 0.646, 0.945, 0.3848], ["O", 0.6264, 0.0456, 0.5405], ["O", 0.6014, 0.0182, 0.6661], ["O", 0.4375, 0.4275, 0.5607], ["O", 0.9425, 0.6799, 0.2845], ["Zr", 0.9608, 0.0239, 0.3539], ["Zr", 0.7457, 0.2184, 0.3223], ["Zr", 0.6046, 0.8151, 0.8076], ["O", 0.4394, 0.0855, 0.7322], ["N", 0.1612, 0.9205, 0.7156], ["Zr", 0.6033, 0.4418, 0.508], ["O", 0.6933, 0.4386, 0.4329], ["O", 0.2874, 0.3351, 0.7595], ["O", 0.0567, 0.9932, 0.4302], ["O", 0.8814, 0.6423, 0.7716], ["N", 0.4447, 0.2551, 0.4755], ["Zr", 0.3961, 0.8901, 0.527], ["O", 0.3653, 0.5517, 0.6606], ["Zr", 0.5413, 0.228, 0.4097], ["Zr", 0.7262, 0.6676, 0.7367], ["O", 0.5868, 0.9839, 0.7839], ["Zr", 0.312, 0.0659, 0.3153], ["N", 0.8805, 0.1119, 0.7105], ["Zr", 0.2658, 0.2375, 0.4385], ["Zr", 0.8002, 0.621, 0.3405], ["O", 0.6177, 0.2745, 0.586], ["O", 0.0926, 0.2122, 0.386], ["Zr", 0.718, 0.1568, 0.7373], ["Zr", 0.1069, 0.3609, 0.3221], ["O", 0.9697, 0.8678, 0.8736], ["Zr", 0.2636, 0.2648, 0.5932], ["O", 0.9081, 0.1651, 0.3098], ["Zr", 0.793, 0.7345, 0.5922], ["O", 0.9005, 0.8751, 0.686], ["O", 0.6028, 0.6188, 0.4848], ["N", 0.3537, 0.7242, 0.5843], ["N", 0.0748, 0.4767, 0.3787], ["O", 0.2986, 0.0123, 0.3963], ["Zr", 0.8885, 0.4489, 0.4207], ["Si", 0.7109, 0.2109, 0.5581], ["O", 0.6932, 0.2986, 0.6921], ["N", 0.9605, 0.6613, 0.3923], ["Si", 0.9083, 0.9828, 0.7387], ["O", 0.3718, 0.2315, 0.6616], ["Zr", 0.4351, 0.6177, 0.5373], ["Zr", 0.0975, 0.657, 0.3206], ["N", 0.0684, 0.0794, 0.767], ["N", 0.0848, 0.4971, 0.2696], ["O", 0.2353, 0.7496, 0.3994], ["O", 0.3941, 0.7108, 0.7917], ["O", 0.2242, 0.4776, 0.5077], ["O", 0.5848, 0.7479, 0.7112], ["N", 0.1566, 0.4823, 0.7334], ["Zr", 0.185, 0.5623, 0.6498], ["Zr", 0.6072, 0.741, 0.4113], ["O", 0.7809, 0.2989, 0.5024], ["Zr", 0.0483, 0.8432, 0.7919], ["N", 0.1477, 0.7311, 0.7978], ["N", 0.1205, 0.3307, 0.609], ["N", 0.5292, 0.1004, 0.3284], ["O", 0.0338, 0.536, 0.5904], ["N", 0.793, 0.5539, 0.5614], ["O", 0.6083, 0.733, 0.5937], ["N", 0.4461, 0.7512, 0.476], ["O", 0.17, 0.1642, 0.5222], ["Zr", 0.3383, 0.8651, 0.7608], ["N", 0.4, 0.2667, 0.3615], ["H", 0.3487, 0.2749, 0.2388], ["H", 0.0959, 0.5111, 0.2286], ["H", 0.4306, 0.2011, 0.2095], ["H", 0.2607, 0.1238, 0.2074], ["H", 0.8829, 0.8709, 0.8712], ["H", 0.6422, 0.8817, 0.9179], ["H", 0.9875, 0.8591, 0.9117], ["H", 0.2957, 0.0535, 0.8508]]}, "structure_after_r2scan": {"lattice_angstrom": [[11.0, 0.0, 0.0], [-5.5, 9.526, 0.0], [0.0, 0.0, 24.532]], "sites_fractional": [["Mo", 0.1717, 0.6814, 0.0642], ["S", 0.839, 0.3485, 0.0008], ["S", 0.8391, 0.348, 0.1284], ["Mo", 0.3388, 0.014, 0.0642], ["S", 0.0045, 0.6809, 0.0007], ["S", 0.0053, 0.6808, 0.1284], ["Mo", 0.1719, 0.1816, 0.0641], ["S", 0.8382, 0.8476, 0.0011], ["S", 0.8383, 0.8474, 0.1284], ["Mo", 0.3385, 0.5153, 0.064], ["S", 0.005, 0.1811, 0.0007], ["S", 0.0061, 0.1818, 0.1283], ["Mo", 0.5051, 0.8476, 0.0646], ["S", 0.1714, 0.5147, 0.0004], ["S", 0.1723, 0.5151, 0.1278], ["Mo", 0.5051, 0.3481, 0.0642], ["S", 0.1716, 0.014, 0.0007], ["S", 0.1715, 0.0139, 0.1276], ["Mo", 0.6715, 0.681, 0.0646], ["S", 0.3386, 0.3483, 0.0003], ["S", 0.3386, 0.3498, 0.1273], ["Mo", 0.8393, 0.0146, 0.0647], ["S", 0.5053, 0.6812, 0.0008], ["S", 0.5046, 0.681, 0.1282], ["Mo", 0.6728, 0.1818, 0.0643], ["S", 0.3389, 0.8477, 0.0006], ["S", 0.3383, 0.8476, 0.1282], ["Mo", 0.8385, 0.5145, 0.0646], ["S", 0.5056, 0.1812, 0.0007], ["S", 0.5062, 0.1811, 0.1274], ["Mo", 0.0046, 0.847, 0.0646], ["S", 0.6721, 0.5149, 0.0008], ["S", 0.6714, 0.5141, 0.1283], ["Mo", 0.0054, 0.348, 0.0644], ["S", 0.6727, 0.0151, 0.0012], ["S", 0.6723, 0.0147, 0.1282], ["O", 0.9864, 0.5431, 0.6829], ["Zr", 0.8157, 0.4479, 0.6307], ["Zr", 0.9539, 0.9908, 0.4995], ["Zr", 0.021, 0.3669, 0.5328], ["Zr", 0.0046, 0.5293, 0.7622], ["Zr", 0.4349, 0.8927, 0.3712], ["O", 0.7361, 0.3856, 0.3269], ["O", 0.3258, 0.7589, 0.6894], ["O", 0.2556, 0.8462, 0.3022], ["Zr", 0.1176, 0.8342, 0.4264], ["N", 0.3167, 0.4236, 0.4077], ["N", 0.8078, 0.8557, 0.782], ["O", 0.6461, 0.8349, 0.8867], ["Zr", 0.0609, 0.2728, 0.7573], ["Zr", 0.0237, 0.6811, 0.5409], ["N", 0.8454, 0.2533, 0.5984], ["O", 0.9273, 0.17, 0.4971], ["O", 0.4236, 0.6948, 0.3667], ["N", 0.3472, 0.2014, 0.2383], ["Zr", 0.7128, 0.0639, 0.453], ["Zr", 0.3815, 0.5474, 0.7395], ["N", 0.1947, 0.8316, 0.5006], ["Si", 0.4038, 0.4195, 0.3502], ["O", 0.0276, 0.5315, 0.4841], ["N", 0.7629, 0.2234, 0.3974], ["O", 0.7444, 0.5899, 0.6604], ["O", 0.9225, 0.7936, 0.5165], ["Zr", 0.4935, 0.1282, 0.6465], ["O", 0.7696, 0.9115, 0.459], ["O", 0.5665, 0.5524, 0.3519], ["Si", 0.0674, 0.9123, 0.66], ["Zr", 0.2563, 0.5722, 0.4265], ["O", 0.11, 0.0689, 0.6363], ["O", 0.3849, 0.9908, 0.5921], ["O", 0.7922, 0.7939, 0.3608], ["O", 0.5661, 0.5889, 0.7869], ["N", 0.9004, 0.3085, 0.7812], ["Zr", 0.9305, 0.133, 0.6232], ["Zr", 0.5083, 0.7997, 0.6437], ["O", 0.8681, 0.9564, 0.5794], ["O", 0.2755, 0.0179, 0.8108], ["O", 0.5031, 0.024, 0.4413], ["O", 0.3034, 0.4052, 0.298], ["Zr", 0.2842, 0.1439, 0.7354], ["O", 0.0942, 0.0059, 0.3048], ["O", 0.0184, 0.7904, 0.6144], ["O", 0.642, 0.9361, 0.3809], ["O", 0.6252, 0.0423, 0.5352], ["O", 0.6026, 0.0102, 0.6647], ["O", 0.4375, 0.4192, 0.5588], ["O", 0.9243, 0.6549, 0.2831], ["Zr", 0.9477, 0.0057, 0.3485], ["Zr", 0.7352, 0.202, 0.3175], ["Zr", 0.6059, 0.8109, 0.8076], ["O", 0.4465, 0.0859, 0.7301], ["N", 0.1684, 0.9168, 0.7127], ["Zr", 0.6007, 0.4333, 0.5051], ["O", 0.695, 0.4371, 0.4292], ["O", 0.294, 0.3341, 0.7565], ["O", 0.0433, 0.9771, 0.4267], ["O", 0.8875, 0.6432, 0.7689], ["N", 0.4444, 0.2514, 0.4697], ["Zr", 0.3938, 0.8837, 0.5235], ["O", 0.3681, 0.5502, 0.6581], ["Zr", 0.5437, 0.2298, 0.4025], ["Zr", 0.729, 0.6668, 0.7354], ["O", 0.5907, 0.9805, 0.7829], ["Zr", 0.3009, 0.0513, 0.3117], ["N", 0.8835, 0.1095, 0.7082], ["Zr", 0.258, 0.2112, 0.4313], ["Zr", 0.7847, 0.5983, 0.3411], ["O", 0.6176, 0.2685, 0.5821], ["O", 0.0789, 0.1923, 0.382], ["Zr", 0.7193, 0.1525, 0.7352], ["Zr", 0.1005, 0.3462, 0.3234], ["O", 0.9749, 0.8707, 0.8716], ["Zr", 0.2622, 0.2535, 0.5882], ["O", 0.8988, 0.1493, 0.306], ["Zr", 0.7925, 0.7272, 0.5909], ["O", 0.9046, 0.8699, 0.6859], ["O", 0.5953, 0.6057, 0.4802], ["N", 0.3495, 0.7156, 0.5817], ["N", 0.0686, 0.4677, 0.377], ["O", 0.2825, 0.012, 0.3938], ["Zr", 0.8871, 0.4376, 0.4215], ["Si", 0.7117, 0.2066, 0.554], ["O", 0.6941, 0.2922, 0.6889], ["N", 0.9537, 0.6461, 0.3903], ["Si", 0.9109, 0.9806, 0.737], ["O", 0.3726, 0.2226, 0.6578], ["Zr", 0.4331, 0.6098, 0.5343], ["Zr", 0.086, 0.6438, 0.318], ["N", 0.0733, 0.0759, 0.7636], ["N", 0.0646, 0.4749, 0.2694], ["O", 0.2305, 0.7432, 0.3962], ["O", 0.3974, 0.7087, 0.7898], ["O", 0.2266, 0.4707, 0.5052], ["O", 0.5865, 0.7414, 0.7085], ["N", 0.1609, 0.4804, 0.7319], ["Zr", 0.1864, 0.558, 0.6467], ["Zr", 0.6029, 0.7333, 0.4089], ["O", 0.7842, 0.2974, 0.499], ["Zr", 0.055, 0.8422, 0.7885], ["N", 0.1538, 0.7307, 0.7965], ["N", 0.1214, 0.3231, 0.6062], ["N", 0.5184, 0.0829, 0.3241], ["O", 0.0315, 0.5276, 0.588], ["N", 0.7927, 0.5472, 0.5597], ["O", 0.6068, 0.7253, 0.5904], ["N", 0.4467, 0.7464, 0.4729], ["O", 0.1678, 0.1525, 0.5174], ["Zr", 0.3428, 0.8638, 0.7576], ["N", 0.3963, 0.2594, 0.3561], ["H", 0.3416, 0.2872, 0.2524], ["H", 0.0628, 0.4859, 0.2283], ["H", 0.4414, 0.2352, 0.2198], ["H", 0.2729, 0.1546, 0.2088], ["H", 0.8867, 0.8707, 0.8661], ["H", 0.6342, 0.8803, 0.9178], ["H", 0.9828, 0.8541, 0.9097], ["H", 0.3004, 0.049, 0.8478]]}, "definitions": "The barrier for holes is the channel's valence edge less the insulator's, and that for electrons is the insulator's conduction edge less the channel's. By our own rule, the glass's valence edge passes over one filled level for every 20 anions, which in oxides usually puts it 0.2 to 0.7 eV under the highest, and with nitrogen can put it further. Its conduction edge passes over up to as many empty levels that are spread over fewer than ten atoms.", "run_times": ["r²SCAN and HSE06 on the channel in our DFT code, 2 runs (3 to 12 atoms): 8 to 30 s each on 16 vCPUs (AMD EPYC, Intel Xeon).", "melt, quench and vibrations of the glass with PET-MAD, 6 runs (104 atoms): 946 to 2,155 s each on 4 vCPUs (AMD EPYC, Intel Xeon).", "r²SCAN relaxation of the glass in our DFT code, 6 runs (104 atoms): 159 to 1,494 s each on 16 vCPUs (AMD EPYC, Intel Xeon).", "levels of the glass in our DFT code, once with HSE06 and twice with dielectric-dependent PBE0, 6 runs (104 atoms): 212 to 431 s each on 16 vCPUs (AMD EPYC).", "melt and quench of the film with PET-MAD, 16 runs (121 atoms): 1,319 to 2,194 s each on 4 vCPUs (AMD EPYC, Intel Xeon).", "relaxation of the sheet on the film with PET-MAD and D3, 16 runs (157 atoms): 412 to 979 s each on 4 vCPUs (AMD EPYC).", "r²SCAN+rVV10 relaxation of the stack in our DFT code, 16 runs (157 atoms): 68 to 267 s each on 16 vCPUs (AMD EPYC, Intel Xeon)."]}